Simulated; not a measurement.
{"material": "amorphous SiO₂/largely crystalline HfO₂ with an oxide layer of 75% Al and 25% Y", "family": "dipole layers between amorphous silica and largely crystalline hafnia", "design": {"dopant": "Al", "codopant": "Y", "share": 25}, "added_cations_1e14_per_cm2": {"Al": 5.44, "Y": 1.81}, "method": "Learned potentials made this structure. NEP89 quenched the two films, and PET-MAD relaxed them, and then, with every mass set to 25 u, melted the middle of the stack at 5000 K, held it at 3200 K for 4.5 ps, cooled it to 1400 K in 9 ps and then to 100 K, and relaxed it. r²SCAN at 500 eV (PAW, Γ point, dipole correction) then relaxed it for up to 12 steps, towards 0.12 eV/Å. Atoms tagged 0 stayed where the potentials put them, and those tagged 2 moved as one body. The undoped stacks' and crystalline oxides' values were calculated beforehand in the DFT code, with the same PAW files. A threshold shift is the vacuum step of a blank, which is the same stack with a layer of HfO₂, less this stack's.", "check_against_measurements": "This method missed its check: for six elements, differences between mean shifts were 0.32 V off, where 0.25 was allowed and predicting no change gives 0.44. That supports a large change's direction, and not its size. The other quantities are unchecked. Measured with Al alone, in other stacks: +40 mV for each 10¹⁴/cm² (Suarez-Segovia et al., IEEE Electron Device Letters), and +0.12 V for 0.56 nm of its oxide (Zheng et al., IEEE Transactions on Electron Devices, 2022). Measured with Y alone, in other stacks: −0.14 V for 0.1 nm of its oxide, and −0.22 V for 0.7 nm (Zheng et al., IEEE Transactions on Electron Devices, 2022).", "limits": "There is no silicon channel, gate metal or fixed charge, and the layer was put at the interface by hand. The potentials have no explicit long-range electrostatics. PET-MAD's energies favour large dipoles more than r²SCAN's do, so it probably exaggerates differences between layers. The slab's free faces can set its gap. The melt's height is fixed by an assumed volume for each oxide, which the added thickness mostly repeats.", "note": "This is one small glass. Its step scatters from glass to glass by 0.6 to 1.2 V, depending on the layer, so only the mean of many is a prediction. A state's shares are as the DFT code divides it among the atoms, and another division would give other shares.", "zero_of_the_shifts": "The blank only adds HfO₂ to HfO₂, which should shift nothing, yet its vacuum step lies 0.26 ± 0.05 V from that of the stack with no layer, for an unknown cause. So the zero of these shifts is unsure by about that much, and those from the blank were mostly more negative than the measured ones. This layer's mean shift is negative from the blank and positive from the stack with no layer, so the calculation doesn't show which way it moves a threshold.", "threshold_shift_of_all_cells_V": {"mean": -0.074, "standard_error": 0.081, "cells": 128, "mean_from_the_stack_with_no_layer": 0.19}, "r2SCAN": {"vacuum_step_hafnia_less_silica_eV": -1.654, "slab_gap_eV": 4.204, "highest_filled_state_shares": {"O": 0.95, "Si": 0.03, "Hf": 0.0, "Y": 0.0, "Al": 0.01}, "lowest_empty_state_shares": {"O": 0.42, "Si": 0.0, "Hf": 0.58, "Y": 0.0, "Al": 0.0}, "threshold_shift_V": 0.288, "largest_force_left_eV_per_angstrom": 1.11, "dopants": {"Al": {"effective_coordination_number": 4.02, "oxygen_bond_angstrom": 1.779, "share_of_its_oxygens_on_Si": 0.57, "share_of_its_oxygens_on_Hf": 0.57}, "Y": {"effective_coordination_number": 5.15, "oxygen_bond_angstrom": 2.257, "share_of_its_oxygens_on_Si": 0.45, "share_of_its_oxygens_on_Hf": 0.64}}, "Si_O_Si_bridges": 39, "oxygens_on_one_Si": 18, "O_O_bonds": 0}, "structure_from_the_learned_potentials": {"cell_angstrom": [10.5, 10.5, 29.0], "elements": "O O O O O Si Si O Si Si Si Si O O O O O O Si O O O Si O Si Si O Si Si O O O O O O Si O O O O Si O O O O Si Si Si O O O Si Si Si O O O O O O O Si O O O Si O O Si Si O O Hf O O O Hf Hf O O O O Hf O O Hf O O Hf O Hf O O O Hf O O O O O Hf Hf O O O O O O O Hf O O O O O O O Hf Hf Hf Hf O O O O O Hf O O Hf Hf O O Hf Hf O O Hf Hf O Hf Hf O O O Y O O Al O Al O Y Al O Al O O O Al O O Al O", "tags": "00011101110100101100001110110011101000110001010010101100001001111000111112211211212111211122221112222112222221121112112221112222221211211211122111111111111111111111", "positions_angstrom": [[0.65, 7.372, 8.894], [7.923, 1.244, 9.123], [8.606, 9.774, 6.11], [6.704, 2.238, 16.091], [2.24, 0.831, 11.711], [6.459, 6.783, 10.128], [7.054, 9.508, 6.553], [5.254, 5.658, 10.141], [8.024, 2.838, 9.484], [9.27, 4.747, 14.31], [3.577, 5.791, 7.485], [9.341, 9.521, 14.893], [9.646, 9.429, 8.418], [1.666, 3.479, 5.558], [9.658, 7.845, 10.956], [0.365, 2.667, 7.656], [6.527, 4.539, 12.764], [3.248, 6.775, 11.415], [6.63, 6.561, 7.288], [2.725, 1.775, 7.18], [2.504, 6.864, 6.886], [7.392, 6.573, 8.733], [3.72, 3.764, 12.741], [3.908, 5.064, 13.733], [9.24, 2.84, 12.069], [6.426, 0.661, 8.86], [5.671, 0.312, 10.265], [1.518, 1.635, 12.905], [10.016, 9.482, 6.85], [9.395, 3.806, 5.785], [0.844, 9.398, 10.704], [9.306, 3.047, 10.46], [4.589, 9.163, 12.292], [0.58, 0.2, 6.667], [7.764, 2.25, 12.471], [1.262, 1.297, 7.669], [8.175, 3.65, 8.098], [7.003, 2.709, 5.859], [6.686, 3.218, 10.366], [5.764, 7.23, 13.856], [0.353, 3.848, 6.51], [1.536, 0.612, 9.098], [5.041, 6.431, 7.577], [4.941, 2.68, 12.472], [3.737, 4.37, 6.739], [4.892, 9.434, 10.724], [5.783, 1.675, 6.168], [3.136, 2.977, 6.174], [1.775, 8.536, 13.261], [4.432, 2.27, 5.441], [8.421, 8.567, 15.839], [7.929, 3.869, 6.512], [3.65, 5.566, 10.395], [2.105, 10.412, 10.394], [6.676, 9.743, 8.126], [6.801, 7.912, 6.383], [5.627, 1.62, 7.803], [6.175, 0.134, 5.726], [5.664, 8.201, 10.044], [0.434, 5.36, 7.126], [0.163, 8.031, 6.433], [10.287, 8.497, 9.64], [3.419, 9.608, 10.024], [10.485, 1.898, 12.514], [3.454, 7.225, 15.256], [0.928, 6.899, 7.339], [2.892, 5.455, 8.916], [7.207, 5.324, 6.401], [6.445, 3.157, 12.005], [5.456, 1.151, 16.243], [3.284, 4.226, 11.241], [2.417, 2.914, 13.339], [9.872, 7.941, 17.382], [1.501, 0.129, 21.546], [10.246, 8.234, 23.556], [0.51, 3.125, 16.448], [0.004, 2.742, 18.367], [3.248, 1.545, 22.029], [1.53, 0.82, 14.353], [3.408, 6.75, 19.944], [6.75, 0.175, 23.501], [5.354, 5.503, 16.474], [10.246, 6.794, 22.032], [8.226, 6.65, 17.587], [9.086, 4.145, 18.41], [1.556, 5.944, 19.196], [4.997, 7.908, 21.742], [6.486, 6.906, 19.911], [4.87, 5.717, 18.684], [3.528, 9.49, 19.032], [4.998, 9.382, 23.131], [8.509, 5.38, 21.547], [3.248, 0.176, 23.502], [8.495, 7.906, 21.745], [1.792, 0.011, 19.324], [3.199, 1.404, 19.974], [2.629, 4.188, 15.938], [6.744, 8.234, 23.559], [4.997, 2.66, 21.739], [6.749, 5.424, 23.501], [4.998, 4.131, 23.13], [2.301, 2.076, 15.966], [0.251, 9.104, 15.704], [10.251, 5.425, 23.506], [3.248, 5.426, 23.504], [3.249, 8.236, 23.557], [8.509, 0.128, 21.547], [1.5, 5.378, 21.547], [10.25, 0.174, 23.504], [3.823, 7.53, 13.162], [5.015, 1.226, 17.803], [8.498, 2.657, 21.744], [9.378, 9.307, 18.663], [0.544, 6.182, 17.325], [1.304, 4.055, 19.041], [1.497, 7.907, 21.746], [8.049, 5.838, 14.492], [3.101, 8.24, 17.293], [3.246, 6.796, 22.031], [6.745, 6.795, 22.032], [1.498, 9.381, 23.132], [10.359, 1.259, 19.846], [1.345, 8.58, 18.293], [6.616, 4.62, 18.708], [5.003, 0.132, 21.546], [10.25, 2.984, 23.554], [8.498, 9.38, 23.131], [6.746, 2.986, 23.555], [1.501, 2.657, 21.742], [1.5, 4.13, 23.131], [8.288, 5.689, 19.366], [3.25, 2.985, 23.556], [1.663, 1.249, 17.737], [4.933, 2.283, 19.395], [6.747, 1.547, 22.031], [8.861, 1.512, 17.635], [10.173, 6.587, 19.828], [8.501, 4.13, 23.131], [5.285, 8.714, 19.7], [6.828, 1.738, 19.961], [8.376, 0.385, 19.306], [10.249, 1.544, 22.03], [4.999, 5.381, 21.545], [4.093, 3.955, 18.928], [0.153, 5.37, 14.796], [6.293, 8.074, 15.884], [9.442, 4.28, 12.774], [7.286, 6.736, 11.477], [0.98, 4.853, 16.224], [3.047, 6.174, 17.603], [8.425, 1.837, 15.928], [5.877, 10.157, 15.824], [7.282, 4.54, 16.618], [1.695, 9.533, 14.754], [8.988, 0.562, 14.966], [3.815, 5.47, 15.562], [9.577, 9.099, 13.375], [8.764, 3.49, 15.26], [2.89, 9.695, 15.976], [0.214, 8.515, 12.239], [4.17, 1.824, 15.498], [5.095, 7.856, 17.829], [6.954, 6.164, 13.074], [6.773, 9.724, 19.215]]}, "structure_after_r2SCAN": {"cell_angstrom": [10.5, 10.5, 29.0], "elements": "O O O O O Si Si O Si Si Si Si O O O O O O Si O O O Si O Si Si O Si Si O O O O O O Si O O O O Si O O O O Si Si Si O O O Si Si Si O O O O O O O Si O O O Si O O Si Si O O Hf O O O Hf Hf O O O O Hf O O Hf O O Hf O Hf O O O Hf O O O O O Hf Hf O O O O O O O Hf O O O O O O O Hf Hf Hf Hf O O O O O Hf O O Hf Hf O O Hf Hf O O Hf Hf O Hf Hf O O O Y O O Al O Al O Y Al O Al O O O Al O O Al O", "tags": "00011101110100101100001110110011101000110001010010101100001001111000111112211211212111211122221112222112222221121112112221112222221211211211122111111111111111111111", "positions_angstrom": [[0.65, 7.372, 8.894], [7.923, 1.244, 9.123], [8.606, 9.774, 6.11], [6.723, 2.2, 15.745], [2.299, 0.809, 11.66], [6.466, 6.762, 10.114], [7.054, 9.508, 6.553], [5.26, 5.643, 10.151], [8.067, 2.83, 9.464], [9.396, 4.718, 14.094], [3.577, 5.791, 7.485], [9.426, 9.443, 14.785], [9.646, 9.429, 8.418], [1.666, 3.479, 5.558], [9.654, 7.825, 10.913], [0.365, 2.667, 7.656], [6.614, 4.493, 12.857], [3.226, 6.773, 11.344], [6.63, 6.561, 7.288], [2.725, 1.775, 7.18], [2.504, 6.864, 6.886], [7.392, 6.573, 8.733], [3.735, 3.748, 12.656], [3.934, 5.076, 13.616], [9.305, 2.794, 11.964], [6.426, 0.661, 8.86], [5.676, 0.313, 10.262], [1.567, 1.619, 12.843], [10.016, 9.482, 6.85], [9.395, 3.806, 5.785], [0.876, 9.363, 10.672], [9.405, 2.947, 10.361], [4.61, 9.146, 12.263], [0.58, 0.2, 6.667], [7.826, 2.226, 12.407], [1.262, 1.297, 7.669], [8.175, 3.65, 8.098], [7.003, 2.709, 5.859], [6.776, 3.295, 10.362], [5.831, 7.2, 13.799], [0.353, 3.848, 6.51], [1.536, 0.612, 9.098], [5.041, 6.431, 7.577], [4.984, 2.72, 12.346], [3.737, 4.37, 6.739], [4.908, 9.427, 10.7], [5.783, 1.675, 6.168], [3.136, 2.977, 6.174], [1.82, 8.496, 13.163], [4.432, 2.27, 5.441], [8.509, 8.567, 15.798], [7.929, 3.869, 6.512], [3.651, 5.549, 10.368], [2.133, 10.382, 10.36], [6.676, 9.743, 8.126], [6.801, 7.912, 6.383], [5.627, 1.62, 7.803], [6.175, 0.134, 5.726], [5.691, 8.189, 10.046], [0.434, 5.36, 7.126], [0.163, 8.031, 6.433], [10.287, 8.497, 9.62], [3.443, 9.575, 9.974], [10.528, 1.869, 12.471], [3.431, 7.19, 15.102], [0.928, 6.899, 7.339], [2.892, 5.455, 8.916], [7.207, 5.324, 6.401], [6.512, 3.172, 11.989], [5.43, 1.164, 15.757], [3.265, 4.202, 11.171], [2.428, 2.921, 13.243], [9.935, 7.817, 17.253], [1.508, 0.075, 21.17], [10.252, 8.18, 23.181], [0.659, 2.939, 16.094], [0.027, 2.589, 17.967], [3.255, 1.491, 21.654], [1.594, 0.769, 14.248], [3.421, 6.769, 19.591], [6.757, 0.121, 23.125], [5.42, 5.456, 16.283], [10.253, 6.74, 21.657], [8.214, 6.556, 17.334], [9.078, 4.026, 17.976], [1.616, 5.807, 18.867], [5.004, 7.854, 21.367], [6.51, 6.821, 19.562], [4.949, 5.666, 18.449], [3.574, 9.479, 18.705], [5.005, 9.328, 22.756], [8.516, 5.326, 21.171], [3.255, 0.122, 23.127], [8.502, 7.852, 21.369], [1.769, -0.121, 19.027], [3.238, 1.343, 19.604], [2.796, 4.029, 15.8], [6.751, 8.18, 23.183], [5.004, 2.606, 21.364], [6.756, 5.37, 23.126], [5.005, 4.077, 22.754], [2.581, 1.929, 15.841], [0.34, 9.063, 15.594], [10.258, 5.371, 23.131], [3.255, 5.372, 23.128], [3.256, 8.182, 23.181], [8.516, 0.074, 21.171], [1.507, 5.324, 21.172], [10.257, 0.12, 23.128], [3.865, 7.482, 13.073], [4.553, 1.609, 17.138], [8.505, 2.603, 21.368], [9.5, 9.247, 18.513], [0.614, 6.048, 17.005], [1.262, 3.94, 18.669], [1.504, 7.853, 21.37], [8.222, 5.844, 14.374], [3.133, 8.149, 17.042], [3.253, 6.742, 21.656], [6.752, 6.741, 21.657], [1.505, 9.327, 22.756], [10.336, 1.216, 19.52], [1.398, 8.41, 18.083], [6.591, 4.416, 18.447], [5.01, 0.078, 21.17], [10.257, 2.93, 23.178], [8.505, 9.326, 22.756], [6.753, 2.932, 23.18], [1.508, 2.603, 21.367], [1.507, 4.076, 22.756], [8.311, 5.503, 19.031], [3.257, 2.931, 23.18], [1.604, 1.083, 17.485], [4.888, 2.312, 18.989], [6.754, 1.493, 21.655], [8.853, 1.405, 17.287], [10.181, 6.501, 19.422], [8.508, 4.076, 22.755], [5.292, 8.7, 19.374], [6.75, 1.63, 19.558], [8.379, 0.307, 18.953], [10.256, 1.49, 21.654], [5.006, 5.327, 21.17], [3.973, 4.046, 19.011], [0.339, 5.237, 14.511], [6.412, 8.073, 15.773], [9.476, 4.292, 12.544], [7.33, 6.67, 11.433], [1.102, 4.672, 15.951], [3.121, 6.034, 17.291], [8.449, 1.772, 15.583], [5.932, 10.16, 15.676], [7.324, 4.456, 16.3], [1.763, 9.523, 14.623], [9.041, 0.474, 14.686], [3.836, 5.447, 15.467], [9.598, 8.869, 13.318], [8.858, 3.435, 15.001], [2.984, 9.698, 15.82], [0.272, 8.425, 12.168], [4.254, 1.66, 14.802], [5.1, 7.783, 17.565], [7.028, 6.142, 13.033], [6.778, 9.646, 18.73]]}, "run_times": ["melt and quench of 2 cells with the learned potential PET-MAD, 64 runs (164 atoms): 2,008 to 5,995 s each on 4 vCPUs (AMD EPYC, Intel Xeon).", "r²SCAN relaxation, 128 runs (164 atoms): 88 to 833 s each on 16 vCPUs (AMD EPYC, Intel Xeon).", "HSE06 single point, 4 runs (164 atoms): 411 to 614 s each on 16 vCPUs (AMD EPYC)."]}